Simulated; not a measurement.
{"formula": "Na4InIr3S8", "space_group": "R-3m", "property": "effective masses", "method": {"name": "r²SCAN without spin–orbit coupling or phonons, as the bare bands' conductivity masses, averaged over each edge's carriers at 300 K", "program": "The DFT code and BoltzTraP2 26.3.1", "known_error": "In our tests against HSE06 with spin–orbit coupling, r²SCAN's mean masses were 8% off for the electrons of 12 semiconductors and 13% off for the holes of nine, which were mostly too light."}, "notes": ["A carrier's mass is the harmonic mean over directions.", "The distance to the next band is the least at one k-point, among the states within 0.1 eV of the edge.", "Spin–orbit coupling on its heavy atoms can change the masses markedly.", "The calculated cell is nearly 4 copies of a smaller one. That folds the bands, so the next band can be the same one, brought from another wavevector.", "The remaining notes are on the crystal's structure and ground state.", "The gap in r²SCAN is typically 20 to 30% too narrow, by our tests."], "values": {"electron_mass_mₑ": 0.49, "electron_masses_by_direction_mₑ": {"in the ab plane": 0.4, "along c": 0.87}, "electron_density_of_states_mass_mₑ": 1.1, "effective_density_of_conduction_states_at_300_K_per_cm3": 3e+19, "distance_to_the_next_conduction_band_eV": 0.09, "hole_mass_mₑ": 1.8, "hole_masses_by_direction_mₑ": {"in the ab plane": 1.6, "along c": 2.4}, "hole_density_of_states_mass_mₑ": 4.4, "effective_density_of_valence_states_at_300_K_per_cm3": 2.3e+20, "distance_to_the_next_valence_band_eV": 0.0}, "structure": {"cell": {"a": 7.369, "c": 18.944}, "sites": [["Na", "3a", 0, 0, 0], ["Na", "9e", 0.5, 0, 0], ["In", "3b", 0, 0, 0.5], ["Ir", "9d", 0.5, 0, 0.5], ["S", "6c", 0, 0, 0.2278], ["S", "18h", 0.1556, 0.8444, 0.1002]], "relaxed_in": "r²SCAN", "starting_structure": "a calculated one from the Alexandria database"}, "ground_state": {"method": "r²SCAN", "program": "dft", "energy_above_hull_meV_per_atom": 28, "magnetic_order": "none"}, "run_times": {"this_property": ["r²SCAN single point with band energies (16 atoms, 3×3×3 k-mesh, bands at 32 k-points): 19 s on 4 vCPUs (Intel Xeon).", "r²SCAN single point with band energies, 5 runs (16 atoms, 3×3×3 k-mesh): from 9 s (bands at 67 k-points) to 29 s (bands at 320 k-points) on 16 vCPUs (Intel Xeon), summing to 90 s.", "BoltzTraP2, band interpolation and Boltzmann transport (16 atoms, 7 bands, 512 irreducible k-points): 17 s on 4 vCPUs (AMD EPYC).", "Together these used 26 vCPU-minutes."]}}